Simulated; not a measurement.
{"formula": "B3N3Cl6", "space_group": "R3", "property": "effective masses", "method": {"name": "r²SCAN+rVV10 without spin–orbit coupling or phonons, as the bare bands' conductivity masses, averaged over each edge's carriers at 300 K", "program": "The DFT code and BoltzTraP2 26.3.1", "known_error": "We have no test on crystals of molecules, whose masses depend strongly on the functional, and whose real carriers often hop as small polarons."}, "notes": ["A carrier's mass is the harmonic mean over directions.", "The distance to the next band is the least at one k-point, among the states within 0.1 eV of the edge.", "Coordinates of k are in the reciprocal axes of the conventional cell.", "The remaining notes are on the crystal's structure and ground state.", "In a crystal of molecules, the gap in r²SCAN+rVV10 was typically 35 to 45% narrower than by G₀W₀ in our tests."], "values": {"electron_mass_mₑ": 0.93, "electron_masses_by_direction_mₑ": {"in the ab plane": 0.63, "along c": 40}, "electron_density_of_states_mass_mₑ": 2.2, "effective_density_of_conduction_states_at_300_K_per_cm3": 8.4e+19, "conduction_bottom_at": "zone-boundary point k = (0, 1, 0.5)", "distance_to_the_next_conduction_band_eV": 1.85, "hole_mass_mₑ": 2.5, "hole_masses_by_direction_mₑ": {"in the ab plane": 2.2, "along c": 3.6}, "hole_density_of_states_mass_mₑ": 3.9, "effective_density_of_valence_states_at_300_K_per_cm3": 1.9e+20, "valence_top_at": "near k = (0, 0, 0.1)", "distance_to_the_next_valence_band_eV": 0.0}, "structure": {"cell": {"a": 8.767, "c": 9.835}, "sites": [["B", "9b", 0.0657, 0.8755, 0], ["N", "9b", 0.1821, 0.063, 0.9993], ["Cl", "9b", 0.0674, 0.263, 0.6651], ["Cl", "9b", 0.1423, 0.7266, 0.0046]], "relaxed_in": "r²SCAN+rVV10", "starting_structure": "a measured one from the Crystallography Open Database"}, "ground_state": {"method": "r²SCAN+rVV10", "program": "dft", "energy_above_hull_meV_per_atom": 309, "magnetic_order": "none"}, "notes_on_the_results": {"notes": ["The remaining notes are on the crystal's structure and ground state.", "Its volume ends 6% smaller than in the measured structure from which it began. The calculation leaves out thermal and zero-point expansion."]}, "run_times": {"this_property": ["r²SCAN+rVV10 single point with band energies, 5 runs (12 atoms, 54 k-points): from 7 s (bands at 46 k-points) to 31 s (bands at 285 k-points) on 16 vCPUs (Intel Xeon), summing to 1.7 min.", "BoltzTraP2, band interpolation and Boltzmann transport (12 atoms, 3 bands, 553 irreducible k-points): 6 s on 4 vCPUs (Intel Xeon).", "Together these used 27 vCPU-minutes."]}}